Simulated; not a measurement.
{"formula": "C28H14I2N4S12", "space_group": "P-1", "property": "electric field gradients and quadrupole couplings", "method": {"name": "r²SCAN+rVV10", "program": "dft", "known_error": "In our tests on 74 crystals, none a known magnet or with a U, 83 quadrupole couplings lay typically 10% from the measured ones, but small ones can be far off, and in four salts with nearly degenerate d orbitals Fe's Mössbauer splittings were mostly 1.6 to 3 times too large."}, "notes": ["The gradients are for atoms at rest. Vzz is the tensor's principal value of largest size. A coupling is the size of eQVzz/h, for the isotope's tabulated quadrupole moment Q (Stone, IAEA, INDC(NDS)-0833, 2021). A site's number counts its element's sites in the structure's order.", "Spin–orbit coupling is left out, which can move the gradients at and beside I. In our tests it moved some heavy elements' by next to nothing, and Bi's in Bi₂Se₃ by over half.", "The gradients are those of the magnetic state, whose order, uneven filling of the orbitals or slight distortion can give a site a gradient or an asymmetry that the structure's symmetry forbids. Where it makes a site's atoms differ, the largest is given. An NQR line leaves out the hyperfine field of that order, which would split it.", "Our tests had no ²H, and no ¹⁴N in a molecule. Where water or a CH₃, NH₃ or NH₄ group turns, a measured coupling is an average, and can be far smaller.", "The remaining notes are on the crystal's structure and ground state.", "Without a U, r²SCAN+rVV10 can turn an insulating salt or complex with moments into a metal.", "r²SCAN+rVV10 can give a metal moments that are too large, or that the real one lacks, and can choose the wrong order."], "caution": "Some of these results are doubtful; see the notes after them.", "values": {"sites": {"C1": {"Vzz_1e21_V_per_m2": 2.58, "asymmetry": 0.54}, "C2": {"Vzz_1e21_V_per_m2": -2.05, "asymmetry": 0.81}, "C3": {"Vzz_1e21_V_per_m2": -3.54, "asymmetry": 0.19}, "C4": {"Vzz_1e21_V_per_m2": 2.67, "asymmetry": 0.28}, "C5": {"Vzz_1e21_V_per_m2": 2.63, "asymmetry": 0.3}, "C6": {"Vzz_1e21_V_per_m2": -3.47, "asymmetry": 0.12}, "C7": {"Vzz_1e21_V_per_m2": 2.74, "asymmetry": 0.4}, "C8": {"Vzz_1e21_V_per_m2": 2.41, "asymmetry": 0.64}, "C9": {"Vzz_1e21_V_per_m2": 1.59, "asymmetry": 0.31}, "C10": {"Vzz_1e21_V_per_m2": 2.15, "asymmetry": 0.19}, "C11": {"Vzz_1e21_V_per_m2": 1.67, "asymmetry": 0.15}, "C12": {"Vzz_1e21_V_per_m2": 1.73, "asymmetry": 0.64}, "C13": {"Vzz_1e21_V_per_m2": 2.03, "asymmetry": 0.05}, "C14": {"Vzz_1e21_V_per_m2": -2.1, "asymmetry": 0.47}, "H1": {"Vzz_1e21_V_per_m2": 2.7, "asymmetry": 0.04, "isotope": "2H", "quadrupole_coupling_size_MHz": 0.187, "highest_NQR_line_MHz": 0.142}, "H2": {"Vzz_1e21_V_per_m2": 2.75, "asymmetry": 0.03, "isotope": "2H", "quadrupole_coupling_size_MHz": 0.19, "highest_NQR_line_MHz": 0.144}, "H3": {"Vzz_1e21_V_per_m2": 2.83, "asymmetry": 0.07, "isotope": "2H", "quadrupole_coupling_size_MHz": 0.196, "highest_NQR_line_MHz": 0.15}, "H4": {"Vzz_1e21_V_per_m2": 2.83, "asymmetry": 0.08, "isotope": "2H", "quadrupole_coupling_size_MHz": 0.195, "highest_NQR_line_MHz": 0.15}, "H5": {"Vzz_1e21_V_per_m2": 2.57, "asymmetry": 0.04, "isotope": "2H", "quadrupole_coupling_size_MHz": 0.178, "highest_NQR_line_MHz": 0.135}, "H6": {"Vzz_1e21_V_per_m2": 2.73, "asymmetry": 0.03, "isotope": "2H", "quadrupole_coupling_size_MHz": 0.189, "highest_NQR_line_MHz": 0.143}, "H7": {"Vzz_1e21_V_per_m2": 2.8, "asymmetry": 0.1, "isotope": "2H", "quadrupole_coupling_size_MHz": 0.194, "highest_NQR_line_MHz": 0.15}, "N1": {"Vzz_1e21_V_per_m2": -6.54, "asymmetry": 0.66, "isotope": "14N", "quadrupole_coupling_size_MHz": 3.23, "highest_NQR_line_MHz": 2.96}, "N2": {"Vzz_1e21_V_per_m2": -7.34, "asymmetry": 0.53, "isotope": "14N", "quadrupole_coupling_size_MHz": 3.63, "highest_NQR_line_MHz": 3.2}, "S1": {"Vzz_1e21_V_per_m2": -24.1, "asymmetry": 0.8, "isotope": "33S", "quadrupole_coupling_size_MHz": 40.5, "highest_NQR_line_MHz": 22.3}, "S2": {"Vzz_1e21_V_per_m2": -20.2, "asymmetry": 0.97, "isotope": "33S", "quadrupole_coupling_size_MHz": 33.9, "highest_NQR_line_MHz": 19.4}, "S3": {"Vzz_1e21_V_per_m2": 20.0, "asymmetry": 0.92, "isotope": "33S", "quadrupole_coupling_size_MHz": 33.6, "highest_NQR_line_MHz": 19.1}, "S4": {"Vzz_1e21_V_per_m2": -25.0, "asymmetry": 0.75, "isotope": "33S", "quadrupole_coupling_size_MHz": 41.9, "highest_NQR_line_MHz": 22.8}, "S5": {"Vzz_1e21_V_per_m2": -20.0, "asymmetry": 0.99, "isotope": "33S", "quadrupole_coupling_size_MHz": 33.6, "highest_NQR_line_MHz": 19.4}, "S6": {"Vzz_1e21_V_per_m2": 18.9, "asymmetry": 0.89, "isotope": "33S", "quadrupole_coupling_size_MHz": 31.7, "highest_NQR_line_MHz": 17.8}, "I": {"Vzz_1e21_V_per_m2": 129, "asymmetry": 0.02, "Vzz_axis": "towards a neighbouring C", "isotope": "127I", "quadrupole_coupling_size_MHz": 2139, "highest_NQR_line_MHz": 642}}}, "structure": {"cell": {"a": 8.109, "b": 8.36, "c": 12.472, "alpha": 81.88, "beta": 82.77, "gamma": 80.78}, "sites": [["C", "2i", 0.0104, 0.0708, 0.39], ["C", "2i", 0.0205, 0.1422, 0.2786], ["C", "2i", 0.0837, 0.891, 0.7942], ["C", "2i", 0.0971, 0.0467, 0.5711], ["C", "2i", 0.1078, 0.1155, 0.4644], ["C", "2i", 0.1394, 0.246, 0.2379], ["C", "2i", 0.1991, 0.3072, 0.9173], ["C", "2i", 0.2264, 0.4695, 0.9477], ["C", "2i", 0.2375, 0.4699, 0.7094], ["C", "2i", 0.3403, 0.6474, 0.5348], ["C", "2i", 0.3507, 0.5532, 0.7408], ["C", "2i", 0.35, 0.828, 0.2279], ["C", "2i", 0.364, 0.7241, 0.4307], ["C", "2i", 0.4599, 0.9112, 0.2604], ["H", "2i", 0.0999, 0.2555, 0.9726], ["H", "2i", 0.1167, 0.5627, 0.9372], ["H", "2i", 0.1698, 0.085, 0.6276], ["H", "2i", 0.1906, 0.2064, 0.4369], ["H", "2i", 0.2539, 0.4547, 0.0324], ["H", "2i", 0.3133, 0.2187, 0.9201], ["H", "2i", 0.4748, -0.0026, 0.7904], ["N", "2i", 0.1718, 0.9191, 0.8538], ["N", "2i", 0.2419, 0.3296, 0.2075], ["S", "2i", 0.1234, 0.3253, 0.7848], ["S", "2i", 0.2004, 0.5072, 0.5724], ["S", "2i", 0.2617, 0.6861, 0.3241], ["S", "2i", 0.4087, 0.5448, 0.8712], ["S", "2i", 0.4445, 0.6872, 0.6396], ["S", "2i", 0.4986, 0.8698, 0.3953], ["I", "2i", 0.2808, 0.8607, 0.0704]], "relaxed_in": "r²SCAN+rVV10", "starting_structure": "a measured one from the Crystallography Open Database"}, "ground_state": {"method": "r²SCAN+rVV10", "program": "dft", "energy_above_hull_meV_per_atom": 378, "magnetic_order": "ferromagnetic", "kind_of_order_is_decided_in_this_method": false}, "notes_on_the_results": {"notes": ["By Löwdin's projections, I's p orbital along the axis of Vzz holds 0.98 electrons, and the two across it 1.93 each on average. These counts move charge from anions to cations, so they compare only between sites with like neighbours, and to about 0.03 electron. In our tests such counts followed large changes of a gradient, but not always those of about 10%.", "At C1, C2, C3, C4, C5, C6, C7, C8, C9, C10, C11, C12, C13, C14, H1, H2, H3, H4, H5, H6, H7, N1, N2, S1, S2, S3, S4, S5 and S6, a coarser mesh of k-points may change the gradient by up to a quarter, or by 0.04 × 10²¹ V/m² where it is small.", "Where the asymmetry is near 1, Vzz's sign and axis say little.", "The remaining notes are on the crystal's structure and ground state.", "The magnetic order is undecided, since a rougher run with opposed spins, which are slight within the atomic spheres, ended near or below parallel spins and wasn't followed up.", "The ground state's Fermi level lies about 0.7 eV above a gap of about 0.3 eV, with 4 electrons between them for every 60 atoms, and about 0.2 eV below a gap of about 1.4 eV, with 2 holes between them for every 60 atoms."]}, "run_times": {"this_property": ["r²SCAN+rVV10 single point with electric field gradients, 2 runs (60 atoms, spin-polarised): 1.8 min (75 k-points) and 5.0 min (144 k-points) on 16 vCPUs.", "r²SCAN+rVV10 single point (60 atoms, 108 k-points, spin-polarised): 10 min on 16 vCPUs (Intel Xeon).", "Together these used 4.6 vCPU-hours."]}}